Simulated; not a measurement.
{"formula": "Pt2Cu3Au3", "space_group": "Immm", "property": "band gap", "method": {"name": "HSE06, without phonons or spin–orbit coupling", "program": "dft", "known_error": "In our tests HSE06 closed several narrow gaps, of up to 0.3 eV, and an optical one of 0.75 eV. A zero can also be false where the real crystal has a lower symmetry."}, "structure": {"cell": {"a": 3.727, "b": 4.012, "c": 15.847}, "sites": [["Pt", "4i", 0, 0, 0.2528], ["Cu", "2a", 0, 0, 0], ["Cu", "4j", 0.5, 0, 0.3711], ["Au", "2c", 0.5, 0.5, 0], ["Au", "4j", 0.5, 0, 0.1214]], "relaxed_in": "r²SCAN", "starting_structure": "a calculated one from the Alexandria database"}, "values": {"band_gap_eV": 0.0, "band_gap_with_spin_orbit_eV": null}, "ground_state": {"method": "r²SCAN", "program": "dft", "energy_above_hull_meV_per_atom": 56, "band_gap_eV": 0.0, "band_gap_with_spin_orbit_eV": 0.0, "magnetic_order": "none"}, "notes_on_the_results": {"notes": ["HSE06 with spin–orbit coupling wasn't run, since so plain a metal would have no gap with it either."]}, "run_times": {"this_property": ["HSE06 single point with band energies (8 atoms, 147 k-points, bands at 10 k-points): 24 s on 16 vCPUs (AMD EPYC)."]}}